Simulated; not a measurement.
{"formula": "AuCrTe4", "space_group": "P2/m", "property": "orbital make-up of the electronic states", "method": {"name": "r²SCAN+rVV10, with Löwdin's projections of the states", "program": "our DFT code", "known_error": "In our tests on 61 crystals, our DFT code and VASP agreed within 0.05 eV on a centre and 1 point on a share nine times in ten, but another choice of orbitals often changes a share by 10 to 60% of itself, and typically moves a centre by 0.1 eV, or by 0.3 for an early metal's d and 0.7 for a metal's p."}, "notes": ["Our DFT code projects the states on free atoms' orbitals, made orthogonal by Löwdin's method, and our own script averages over energy, so counts and shares are approximate.", "A shell's centre is the mean energy of the middle 80% of its filled states, over all its element's atoms, and its marks are the means around their 10% and 90% points. Its count includes its share of the bonds, so a formally empty shell has one too.", "Energies are from the Fermi level, and states are counted down to −12 eV, or −17 for Cr 3d, Te 5s and Te 5p. A shell may have gaps between its marks, so its centre is a mean and needn't be a level. Weight in a distant band can pull a mark far out, and the centre too.", "Densities of states are of both spins, and are converged to about 5%, except beside narrow peaks and in dips. Those at the Fermi level are averaged over about 0.1 eV, so beside a steep edge they take in its tail.", "The rest of the states lies in shells that aren't named, such as most elements' outer s, or in no orbital, as between the atoms. Most metals' empty p shells aren't projected on, so their neighbours' counts and shares take in part of that weight.", "These states are calculated without spin–orbit coupling, which would split Au 5d and Te 5p.", "The remaining notes are on the crystal's structure and ground state.", "r²SCAN+rVV10 can give a metal moments that are too large, or that the real one lacks, and can choose the wrong order."], "caution": "The crystal's structure or ground state is in some doubt; see the notes after the results.", "structure": {"cell": {"a": 5.529, "b": 4.029, "c": 7.45, "beta": 90.97}, "sites": [["Au", "1a", 0, 0, 0], ["Cr", "1f", 0, 0.5, 0.5], ["Te", "2m", 0.2976, 0, 0.3798], ["Te", "2n", 0.2236, 0.5, 0.8298]], "relaxed_in": "r²SCAN+rVV10", "starting_structure": "a calculated one from the Materials Project"}, "values": {"filled_shells": {"Au 5d": {"electrons_per_atom": 9.5, "centre_eV": -5.28, "lower_mark_eV": -6.4, "upper_mark_eV": -3.6}, "Cr 3d": {"electrons_per_atom": 4.9, "centre_eV": -2.55, "lower_mark_eV": -4.5, "upper_mark_eV": -1.6}, "Te 5s": {"electrons_per_atom": 1.9, "centre_eV": -11.74, "lower_mark_eV": -13.0, "upper_mark_eV": -7.5}, "Te 5p": {"electrons_per_atom": 4.3, "centre_eV": -3.29, "lower_mark_eV": -6.0, "upper_mark_eV": -1.2}}, "states_at_the_fermi_level_per_eV_per_atom": 0.068, "mean_states_per_eV_per_atom_in_ranges_from_the_fermi_level": {"−1.5 to 0 eV": 0.35, "−0.3 to 0 eV": 0.058, "0 to 0.3 eV": 0.37, "0 to 1.5 eV": 0.59}, "shares_at_the_fermi_level_percent": {"Te 5p": 66, "Cr 3d": 17, "Au 5d": 10, "Te 5s": 4, "the rest": 4}, "states_at_the_fermi_level_per_eV_per_atom_of_its_element": {"Au 5d": 0.04, "Cr 3d": 0.069, "Te 5s": 0.004, "Te 5p": 0.068}}, "ground_state": {"method": "r²SCAN+rVV10", "program": "our DFT code", "energy_above_hull_meV_per_atom": 0, "magnetic_order": "antiferromagnetic"}, "notes_on_the_results": {"notes": ["Within 1.5 eV of the Fermi level the density of states, per eV and atom and averaged over about 0.1 eV, is highest (0.88) at the lower end of that range. Within 1.5 eV of the Fermi level it is lowest (0.045) at −0.10 eV.", "The remaining notes are on the crystal's structure and ground state.", "The ground state's bands, in r²SCAN+rVV10, touch or overlap only slightly, and that functional can close a real gap.", "Spin–orbit coupling takes the ground state's density of states at the Fermi level from 0.07 to 0.09 per eV per atom."]}, "run_times": {"this_property": ["Our DFT code, r²SCAN+rVV10 single point with density of states (12 atoms, 144 k-points, 1,024-point k-mesh for the density of states, spin-polarised): 1.9 min on 16 vCPUs (Intel Xeon)."]}}